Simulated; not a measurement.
{"formula": "MgO", "space_group": "P6_3mc", "property": "band gap", "method": {"name": "HSE06, without phonons or spin–orbit coupling, but for the values that name the coupling", "program": "dft", "known_error": "In our tests on four oxides of alkali or alkaline-earth metals to which it gave over 4 eV, HSE06 was 1.0 to 1.7 eV narrower than the measured band gap."}, "notes": ["In hindsight, the tests on four oxides probably overstate HSE06's error by about a fifth, since for Li₂O and CaO they set its indirect gap against a measured one that is probably direct. With its direct gaps for those two, HSE06 is about 0.8 to 1.35 eV too narrow."], "structure": {"cell": {"a": 3.247, "c": 10.397}, "sites": [["Mg", "2a", 0, 0, 0], ["Mg", "2b", "1/3", "2/3", 0.2486], ["O", "2a", 0, 0, 0.3087], ["O", "2b", "1/3", "2/3", 0.0591]], "relaxed_in": "r²SCAN", "starting_structure": "a calculated one from the Alexandria database"}, "values": {"band_gap_eV": 5.24, "gap_type": "direct", "valence_top_at": "Γ", "conduction_bottom_at": "Γ", "least_direct_gap_eV": 5.24, "band_gap_with_spin_orbit_eV": 5.24}, "measured": ["Measured on MgO (rock salt, Fm-3m): band gap 7.83 eV.", "Measured on MgO (Fm-3m): band gap 7.6 eV.", "Measured on MgO (rock-salt, Fm-3m): band gap 7.8 eV (approximate).", "Measured on MgO (Fm-3m): band gap 7.67 eV (ground-state structure, not zinc-blende).", "Measured on MgO (Fm-3m): band gap 7.8 eV.", "Measured on MgO (rock-salt, Fm-3m): band gap 8.0 eV (approximate value)."], "ground_state": {"method": "r²SCAN", "program": "dft", "energy_above_hull_meV_per_atom": 135, "band_gap_eV": 4.31, "magnetic_order": "none"}, "notes_on_the_results": {"notes": ["Spin–orbit coupling doesn't change the gap in r²SCAN on this structure, and so is taken not to change HSE06's.", "The remaining notes are on the crystal's structure and ground state.", "The crystal lies 135 meV per atom above another structure of this formula, a measured one (COD 9006768) in space group Fm-3m."]}, "run_times": {"this_property": ["HSE06 single point with band energies (8 atoms, 72 k-points, bands at 1 k-point): 8 s on 16 vCPUs (Intel Xeon).", "r²SCAN+SOC single point with band energies (8 atoms, 147 k-points, with a search for the band edges over many further k-points): 11 s on 16 vCPUs (Intel Xeon).", "Together these used 5.1 vCPU-minutes.", "Of these, the runs added for a study of the band edges with spin–orbit coupling (methods run: r²SCAN+SOC) used 2.9 vCPU-minutes.", "A calculation may also rest on runs that weren't added for it."]}}